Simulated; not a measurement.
{"material": "amorphous Si₀.₈Sn₀.₂O₁.₇₁N₀.₁₉ on GaN", "family": "amorphous insulators on GaN and silicon carbide", "design": {"channel": "GaN", "host": "Si", "guest": "Sn", "share": 0.2, "nitrogen": 0.1}, "what": "one periodic stack of amorphous Si₀.₈Sn₀.₂O₁.₇₁N₀.₁₉ and GaN(0001), with two interfaces", "formula": "Ga120Sn8H18N128O77Si32", "method": "Quenched from the melt with the learned potential PET-MAD, and partly relaxed in r²SCAN with the channel's inner planes held. The barriers use this stack's line-up, HSE06 edges for the channel, and dielectric-dependent PBE0 edges for the vibrating glass. The channel is two mirrored halves, whose backs are capped with hydrogen and face each other across a gap.", "check_against_measurements": {"summary": "Barriers for holes were compared with 18 photoemission values from three groups, mostly of simple oxides on GaN. A change of insulator within one group's values was 0.63 eV off, against 1.03 eV for predicting no change, but among the metal oxides alone it was hardly better than predicting no change. Barriers for electrons failed the same check (1.6 eV off, no better than no change), and oxynitrides, the interface's own dipole and the other properties are unchecked.", "properties": {"barrier for holes": {"bar": "missed, with an error in a change of 0.63 eV, where 0.5 was allowed and predicting no change gives 1.03", "least_change_taken_as_resolved": "0.65 eV"}}, "failed": {"barrier for electrons": "an error in a change of 1.63 eV, against a bar of 0.50 and 1.60 for predicting no change"}}, "known_limit": "Against 12 measured cases on GaN and SiC, ten of this method's conduction edges were within about 0.8 eV, as often high as low. MgO's was about 3 eV too low, and that of an oxide of Al and Ti 1.5 eV too high. So a change in the barrier for electrons between insulators was no better than predicting none.", "caveats": ["By our own rule, a cell is partly crystallised if its cations' strongest Bragg peak is over half a perfect crystal's. Glassy ones have 0.15 to 0.4 of it, and some lie between.", "The hybrid's gaps of these glasses can miss those of real films by about 2 eV either way. Silica's is 9.9 eV against a measured 8.9 (Afanas'ev and Stesmans, 2000), and MgO's barriers on GaN are 2.3 eV for holes and 0.1 for electrons, against a measured 1.2 and 2.8 (Supardan and colleagues, 2019)."], "against_photoemission": "This very pair wasn't compared. In the check's SiO₂ on GaN, the barrier for holes is within 0.1 eV of the median of 2 series of measurements (whose values span 1.2 eV). Nitrogen moves the valence edge, and this design may miss by another amount.", "quench_ps": 13.8, "partly_crystallised": false, "strongest_bragg_peak_of_the_cations": 0.257, "barriers_ev": {"electrons": 1.483, "holes": 1.978}, "r2scan_gap_at_one_k_point_ev": 0.36, "largest_force_left_ev_angstrom": 0.119, "structure_from_learned_potential": {"lattice_angstrom": [[9.567, 5.524, 0.0], [-9.567, 5.524, 0.0], [0.0, 0.0, 47.898]], "sites_fractional": [["Ga", 0.001, 0.5057, 0.5798], ["Ga", 0.1637, 0.832, 0.5884], ["Ga", 0.0057, 0.9929, 0.5897], ["Ga", 0.1681, 0.338, 0.5832], ["Ga", 0.3399, 0.6704, 0.5873], ["Ga", 0.325, 0.164, 0.5822], ["Ga", 0.4965, 0.497, 0.5823], ["Ga", 0.6624, 0.8299, 0.5837], ["Ga", 0.4973, 0.9965, 0.5856], ["Ga", 0.6719, 0.3364, 0.5877], ["Ga", 0.8354, 0.6792, 0.5855], ["Ga", 0.8382, 0.165, 0.5873], ["N", 0.1714, 0.6705, 0.5735], ["N", 0.3292, 0.9994, 0.5727], ["N", 0.1625, 0.1696, 0.5719], ["N", 0.331, 0.5024, 0.5702], ["N", 0.4978, 0.8335, 0.5708], ["N", 0.5013, 0.327, 0.5726], ["N", 0.6631, 0.6616, 0.5706], ["N", 0.8387, 0.9985, 0.5741], ["N", 0.6699, 0.1663, 0.5746], ["N", 0.8342, 0.5074, 0.5729], ["N", 0.0049, 0.8355, 0.5712], ["N", 0.9988, 0.3364, 0.5721], ["Ga", 0.1697, 0.6696, 0.5317], ["Ga", 0.3322, 0.9988, 0.5317], ["Ga", 0.1649, 0.1659, 0.5312], ["Ga", 0.333, 0.5011, 0.5306], ["Ga", 0.4994, 0.8327, 0.5311], ["Ga", 0.5008, 0.3325, 0.5313], ["Ga", 0.6667, 0.6663, 0.5308], ["Ga", 0.8352, 0.9996, 0.5327], ["Ga", 0.6671, 0.1662, 0.5327], ["Ga", 0.832, 0.5015, 0.5313], ["Ga", 0.0011, 0.8344, 0.5317], ["Ga", 0.9995, 0.3325, 0.5308], ["N", 0.0, 0.5, 0.5182], ["N", 0.1667, 0.8333, 0.5182], ["N", 0.0, 0.0, 0.5182], ["N", 0.1667, 0.3333, 0.5182], ["N", 0.3333, 0.6667, 0.5182], ["N", 0.3333, 0.1667, 0.5182], ["N", 0.5, 0.5, 0.5182], ["N", 0.6667, 0.8333, 0.5182], ["N", 0.5, 0.0, 0.5182], ["N", 0.6667, 0.3333, 0.5182], ["N", 0.8333, 0.6667, 0.5182], ["N", 0.8333, 0.1667, 0.5182], ["Ga", 0.0, 0.5, 0.4773], ["Ga", 0.1667, 0.8333, 0.4773], ["Ga", 0.0, 0.0, 0.4773], ["Ga", 0.1667, 0.3333, 0.4773], ["Ga", 0.3333, 0.6667, 0.4773], ["Ga", 0.3333, 0.1667, 0.4773], ["Ga", 0.5, 0.5, 0.4773], ["Ga", 0.6667, 0.8333, 0.4773], ["Ga", 0.5, 0.0, 0.4773], ["Ga", 0.6667, 0.3333, 0.4773], ["Ga", 0.8333, 0.6667, 0.4773], ["Ga", 0.8333, 0.1667, 0.4773], ["N", 0.1667, 0.6667, 0.464], ["N", 0.3333, 1.0, 0.464], ["N", 0.1667, 0.1667, 0.464], ["N", 0.3333, 0.5, 0.464], ["N", 0.5, 0.8333, 0.464], ["N", 0.5, 0.3333, 0.464], ["N", 0.6667, 0.6667, 0.464], ["N", 0.8333, 1.0, 0.464], ["N", 0.6667, 0.1667, 0.464], ["N", 0.8333, 0.5, 0.464], ["N", 0.0, 0.8333, 0.464], ["N", 1.0, 0.3333, 0.464], ["Ga", 0.1667, 0.6667, 0.4231], ["Ga", 0.3333, 1.0, 0.4231], ["Ga", 0.1667, 0.1667, 0.4231], ["Ga", 0.3333, 0.5, 0.4231], ["Ga", 0.5, 0.8333, 0.4231], ["Ga", 0.5, 0.3333, 0.4231], ["Ga", 0.6667, 0.6667, 0.4231], ["Ga", 0.8333, 1.0, 0.4231], ["Ga", 0.6667, 0.1667, 0.4231], ["Ga", 0.8333, 0.5, 0.4231], ["Ga", 0.0, 0.8333, 0.4231], ["Ga", 1.0, 0.3333, 0.4231], ["N", 0.0, 0.5, 0.4097], ["N", 0.1667, 0.8333, 0.4097], ["N", 0.0, 0.0, 0.4097], ["N", 0.1667, 0.3333, 0.4097], ["N", 0.3333, 0.6667, 0.4097], ["N", 0.3333, 0.1667, 0.4097], ["N", 0.5, 0.5, 0.4097], ["N", 0.6667, 0.8333, 0.4097], ["N", 0.5, 0.0, 0.4097], ["N", 0.6667, 0.3333, 0.4097], ["N", 0.8333, 0.6667, 0.4097], ["N", 0.8333, 0.1667, 0.4097], ["Ga", 0.0, 0.5, 0.3689], ["Ga", 0.1667, 0.8333, 0.3689], ["Ga", 0.0, 0.0, 0.3689], ["Ga", 0.1667, 0.3333, 0.3689], ["Ga", 0.3333, 0.6667, 0.3689], ["Ga", 0.3333, 0.1667, 0.3689], ["Ga", 0.5, 0.5, 0.3689], ["Ga", 0.6667, 0.8333, 0.3689], ["Ga", 0.5, 0.0, 0.3689], ["Ga", 0.6667, 0.3333, 0.3689], ["Ga", 0.8333, 0.6667, 0.3689], ["Ga", 0.8333, 0.1667, 0.3689], ["N", 0.1667, 0.6667, 0.3555], ["N", 0.3333, 1.0, 0.3555], ["N", 0.1667, 0.1667, 0.3555], ["N", 0.3333, 0.5, 0.3555], ["N", 0.5, 0.8333, 0.3555], ["N", 0.5, 0.3333, 0.3555], ["N", 0.6667, 0.6667, 0.3555], ["N", 0.8333, 1.0, 0.3555], ["N", 0.6667, 0.1667, 0.3555], ["N", 0.8333, 0.5, 0.3555], ["N", 0.0, 0.8333, 0.3555], ["N", 1.0, 0.3333, 0.3555], ["H", 0.3333, 1.0, 0.3342], ["H", 0.1667, 0.1667, 0.3342], ["H", 0.3333, 0.5, 0.3342], ["H", 0.5, 0.8333, 0.3342], ["H", 0.6667, 0.6667, 0.3342], ["H", 0.6667, 0.1667, 0.3342], ["H", 0.8333, 0.5, 0.3342], ["H", 0.0, 0.8333, 0.3342], ["H", 1.0, 0.3333, 0.3342], ["Ga", 0.998, 0.4969, 0.9992], ["Ga", 0.1645, 0.8352, 0.9977], ["Ga", 0.9973, 0.0, 0.0013], ["Ga", 0.1625, 0.3285, 0.0033], ["Ga", 0.3275, 0.6626, 0.9997], ["Ga", 0.3355, 0.1704, 0.0021], ["Ga", 0.5025, 0.5087, 0.9964], ["Ga", 0.6672, 0.8535, 0.9993], ["Ga", 0.5108, 0.0063, 0.9985], ["Ga", 0.6709, 0.3355, 0.9975], ["Ga", 0.8328, 0.6815, 0.0004], ["Ga", 0.8184, 0.1563, 0.9997], ["N", 0.1629, 0.6672, 0.0127], ["N", 0.3358, 0.0003, 0.0121], ["N", 0.1684, 0.1671, 0.0155], ["N", 0.3328, 0.4977, 0.0132], ["N", 0.4917, 0.8303, 0.0125], ["N", 0.5051, 0.3422, 0.0112], ["N", 0.662, 0.6764, 0.0122], ["N", 0.8339, 0.0004, 0.0152], ["N", 0.6637, 0.176, 0.0159], ["N", 0.834, 0.5084, 0.0112], ["N", 0.0049, 0.8392, 0.0148], ["N", 0.9914, 0.3249, 0.0135], ["Ga", 0.166, 0.6672, 0.0534], ["Ga", 0.3337, 0.999, 0.0532], ["Ga", 0.1667, 0.1663, 0.0552], ["Ga", 0.3347, 0.5002, 0.0539], ["Ga", 0.4991, 0.8332, 0.0536], ["Ga", 0.5022, 0.3356, 0.0529], ["Ga", 0.6656, 0.6681, 0.0532], ["Ga", 0.8332, 0.9998, 0.0548], ["Ga", 0.666, 0.1679, 0.0548], ["Ga", 0.8331, 0.5006, 0.0529], ["Ga", 0.0014, 0.8342, 0.0545], ["Ga", 0.9977, 0.3315, 0.0541], ["N", 0.0, 0.5, 0.0676], ["N", 0.1667, 0.8333, 0.0676], ["N", 0.0, 0.0, 0.0676], ["N", 0.1667, 0.3333, 0.0676], ["N", 0.3333, 0.6667, 0.0676], ["N", 0.3333, 0.1667, 0.0676], ["N", 0.5, 0.5, 0.0676], ["N", 0.6667, 0.8333, 0.0676], ["N", 0.5, 0.0, 0.0676], ["N", 0.6667, 0.3333, 0.0676], ["N", 0.8333, 0.6667, 0.0676], ["N", 0.8333, 0.1667, 0.0676], ["Ga", 0.0, 0.5, 0.1084], ["Ga", 0.1667, 0.8333, 0.1084], ["Ga", 0.0, 0.0, 0.1084], ["Ga", 0.1667, 0.3333, 0.1084], ["Ga", 0.3333, 0.6667, 0.1084], ["Ga", 0.3333, 0.1667, 0.1084], ["Ga", 0.5, 0.5, 0.1084], ["Ga", 0.6667, 0.8333, 0.1084], ["Ga", 0.5, 0.0, 0.1084], ["Ga", 0.6667, 0.3333, 0.1084], ["Ga", 0.8333, 0.6667, 0.1084], ["Ga", 0.8333, 0.1667, 0.1084], ["N", 0.1667, 0.6667, 0.1218], ["N", 0.3333, 1.0, 0.1218], ["N", 0.1667, 0.1667, 0.1218], ["N", 0.3333, 0.5, 0.1218], ["N", 0.5, 0.8333, 0.1218], ["N", 0.5, 0.3333, 0.1218], ["N", 0.6667, 0.6667, 0.1218], ["N", 0.8333, 1.0, 0.1218], ["N", 0.6667, 0.1667, 0.1218], ["N", 0.8333, 0.5, 0.1218], ["N", 0.0, 0.8333, 0.1218], ["N", 1.0, 0.3333, 0.1218], ["Ga", 0.1667, 0.6667, 0.1627], ["Ga", 0.3333, 1.0, 0.1627], ["Ga", 0.1667, 0.1667, 0.1627], ["Ga", 0.3333, 0.5, 0.1627], ["Ga", 0.5, 0.8333, 0.1627], ["Ga", 0.5, 0.3333, 0.1627], ["Ga", 0.6667, 0.6667, 0.1627], ["Ga", 0.8333, 1.0, 0.1627], ["Ga", 0.6667, 0.1667, 0.1627], ["Ga", 0.8333, 0.5, 0.1627], ["Ga", 0.0, 0.8333, 0.1627], ["Ga", 1.0, 0.3333, 0.1627], ["N", 0.0, 0.5, 0.176], ["N", 0.1667, 0.8333, 0.176], ["N", 0.0, 0.0, 0.176], ["N", 0.1667, 0.3333, 0.176], ["N", 0.3333, 0.6667, 0.176], ["N", 0.3333, 0.1667, 0.176], ["N", 0.5, 0.5, 0.176], ["N", 0.6667, 0.8333, 0.176], ["N", 0.5, 0.0, 0.176], ["N", 0.6667, 0.3333, 0.176], ["N", 0.8333, 0.6667, 0.176], ["N", 0.8333, 0.1667, 0.176], ["Ga", 0.0, 0.5, 0.2169], ["Ga", 0.1667, 0.8333, 0.2169], ["Ga", 0.0, 0.0, 0.2169], ["Ga", 0.1667, 0.3333, 0.2169], ["Ga", 0.3333, 0.6667, 0.2169], ["Ga", 0.3333, 0.1667, 0.2169], ["Ga", 0.5, 0.5, 0.2169], ["Ga", 0.6667, 0.8333, 0.2169], ["Ga", 0.5, 0.0, 0.2169], ["Ga", 0.6667, 0.3333, 0.2169], ["Ga", 0.8333, 0.6667, 0.2169], ["Ga", 0.8333, 0.1667, 0.2169], ["N", 0.1667, 0.6667, 0.2303], ["N", 0.3333, 1.0, 0.2303], ["N", 0.1667, 0.1667, 0.2303], ["N", 0.3333, 0.5, 0.2303], ["N", 0.5, 0.8333, 0.2303], ["N", 0.5, 0.3333, 0.2303], ["N", 0.6667, 0.6667, 0.2303], ["N", 0.8333, 1.0, 0.2303], ["N", 0.6667, 0.1667, 0.2303], ["N", 0.8333, 0.5, 0.2303], ["N", 0.0, 0.8333, 0.2303], ["N", 1.0, 0.3333, 0.2303], ["H", 0.3333, 1.0, 0.2516], ["H", 0.1667, 0.1667, 0.2516], ["H", 0.3333, 0.5, 0.2516], ["H", 0.5, 0.8333, 0.2516], ["H", 0.6667, 0.6667, 0.2516], ["H", 0.6667, 0.1667, 0.2516], ["H", 0.8333, 0.5, 0.2516], ["H", 0.0, 0.8333, 0.2516], ["H", 1.0, 0.3333, 0.2516], ["O", 0.6696, 0.2473, 0.8689], ["N", 0.6825, 0.0364, 0.9719], ["O", 0.5536, 0.5031, 0.7032], ["N", 0.3047, 0.3569, 0.7626], ["Sn", 0.8228, 0.6648, 0.832], ["O", 0.2085, 0.4323, 0.8096], ["Si", 0.1028, 0.6322, 0.7347], ["Si", 0.9369, 0.4035, 0.6876], ["O", 0.4449, 0.6962, 0.8413], ["O", 0.6458, 0.6826, 0.9076], ["O", 0.8689, 0.2, 0.8796], ["O", 0.111, 0.7962, 0.625], ["O", 0.6398, 0.4511, 0.9204], ["O", 0.1929, 0.8719, 0.7882], ["Si", 0.1537, 0.8094, 0.8202], ["O", 0.4496, 0.1158, 0.8075], ["Si", 0.1329, 0.9283, 0.6444], ["Si", 0.1837, 0.1884, 0.752], ["O", 0.587, 0.1452, 0.6516], ["O", 0.4321, 0.9325, 0.62], ["O", 0.0114, 0.8115, 0.8262], ["O", 0.9327, 0.274, 0.7054], ["O", 0.7921, 0.5969, 0.7941], ["Si", 0.4399, 0.2297, 0.8274], ["Sn", 0.2379, 0.5711, 0.8386], ["O", 0.6653, 0.1131, 0.7867], ["O", 0.5375, 0.3471, 0.662], ["Si", 0.5547, 0.5343, 0.9256], ["Si", 0.7905, 0.2743, 0.7896], ["Sn", 0.5791, 0.7789, 0.8097], ["O", 0.2399, 0.0767, 0.7475], ["O", 0.9828, 0.5948, 0.758], ["O", 0.0559, 0.1994, 0.6686], ["Si", 0.0088, 0.1807, 0.7013], ["O", 0.6598, 0.1157, 0.9166], ["O", 0.2964, 0.1722, 0.9639], ["Si", 0.6684, 0.6302, 0.7221], ["O", 0.6788, 0.7143, 0.8401], ["O", 0.8, 0.7488, 0.7052], ["Si", 0.4465, 0.9898, 0.6515], ["Sn", 0.9047, 0.0826, 0.7962], ["O", 0.8271, 0.5252, 0.8559], ["N", 0.2926, 0.9967, 0.661], ["O", 0.732, 0.5616, 0.7426], ["O", 0.3897, 0.6818, 0.8939], ["O", 0.358, 0.3024, 0.8134], ["O", 0.0252, 0.4549, 0.9635], ["O", 0.6797, 0.9418, 0.8617], ["Si", 0.2744, 0.0028, 0.869], ["O", 0.1347, 0.6521, 0.8216], ["O", 0.0088, 0.0733, 0.9664], ["O", 0.4204, 0.0008, 0.759], ["O", 0.4021, 0.4574, 0.9088], ["Sn", 0.3005, 0.8909, 0.6966], ["O", 0.9234, 0.2578, 0.7816], ["Si", 0.9653, 0.7573, 0.9457], ["O", 0.2692, 0.8989, 0.8438], ["Sn", 0.5775, 0.7509, 0.8774], ["Sn", 0.2807, 0.008, 0.9367], ["N", 0.6974, 0.3026, 0.959], ["O", 0.725, 0.3788, 0.6239], ["O", 0.893, 0.5871, 0.9433], ["Si", 0.8188, 0.5348, 0.7663], ["O", 0.4356, 0.4469, 0.6177], ["O", 0.0262, 0.5488, 0.7055], ["O", 0.3352, 0.9821, 0.898], ["Si", 0.7186, 0.7661, 0.6381], ["O", 0.1265, 0.0369, 0.621], ["O", 0.9716, 0.8234, 0.9148], ["O", 0.9156, 0.0148, 0.7063], ["O", 0.0631, 0.1052, 0.7748], ["N", 0.1353, 0.8377, 0.9582], ["N", 0.1601, 0.1056, 0.9198], ["O", 0.753, 0.8904, 0.7889], ["O", 0.8353, 0.3844, 0.9098], ["O", 0.3045, 0.6171, 0.9624], ["O", 0.3689, 0.1597, 0.8563], ["O", 0.1396, 0.2275, 0.7222], ["O", 0.0157, 0.4083, 0.658], ["Si", 0.7669, 0.4344, 0.9345], ["O", 0.6463, 0.617, 0.654], ["Si", 0.5257, 0.4822, 0.6699], ["O", 0.3192, 0.6161, 0.6238], ["O", 0.7894, 0.8885, 0.6611], ["Si", 0.7282, 0.3661, 0.8455], ["Si", 0.0356, 0.9762, 0.9001], ["O", 0.5942, 0.3642, 0.8311], ["Si", 0.3319, 0.4857, 0.6339], ["N", 0.4546, 0.8872, 0.6779], ["Si", 0.2516, 0.9409, 0.7578], ["Si", 0.66, 0.312, 0.6542], ["Si", 0.8864, 0.886, 0.6859], ["Si", 0.8476, 0.0565, 0.8662], ["O", 0.7833, 0.3748, 0.6784], ["O", 0.223, 0.4459, 0.8682], ["O", 0.8417, 0.7757, 0.6176], ["O", 0.8091, 0.3304, 0.8213], ["Si", 0.6332, 0.1271, 0.95], ["O", 0.3718, 0.4718, 0.666], ["O", 0.2241, 0.5922, 0.7424], ["O", 0.1662, 0.4695, 0.9181], ["O", 0.4662, 0.869, 0.7994], ["O", 0.1842, 0.3345, 0.9607], ["O", 0.0206, 0.889, 0.6708], ["Sn", 0.3774, 0.5533, 0.7473], ["Si", 0.4972, 0.0216, 0.7892], ["Si", 0.1694, 0.4789, 0.9516], ["O", 0.1702, 0.3499, 0.6243], ["O", 0.612, 0.7907, 0.6199], ["Si", 0.1543, 0.1722, 0.9513], ["O", 0.5315, 0.5422, 0.9584], ["N", 0.1815, 0.8138, 0.7314], ["Si", 0.3311, 0.4118, 0.7968], ["O", 0.8983, 0.1827, 0.6235], ["O", 0.46, 0.0409, 0.9558], ["O", 0.4561, 0.5833, 0.789], ["O", 0.9039, 0.9878, 0.8886], ["O", 0.5688, 0.6868, 0.7362], ["Si", 0.7595, 0.2353, 0.8947], ["O", 0.8565, 0.7707, 0.9664], ["Si", 0.2981, 0.5129, 0.8982], ["O", 0.9266, 0.0888, 0.8364], ["O", 0.7565, 0.3671, 0.7686], ["O", 0.1158, 0.9715, 0.872], ["Si", 0.0241, 0.2784, 0.6438]]}, "structure_after_r2scan": {"lattice_angstrom": [[9.567, 5.524, 0.0], [-9.567, 5.524, 0.0], [0.0, 0.0, 47.898]], "sites_fractional": [["Ga", 0.0009, 0.5041, 0.5803], ["Ga", 0.1627, 0.8307, 0.5885], ["Ga", 0.0098, 0.9967, 0.5889], ["Ga", 0.168, 0.3368, 0.583], ["Ga", 0.339, 0.668, 0.5876], ["Ga", 0.3274, 0.1642, 0.5821], ["Ga", 0.4973, 0.4967, 0.583], ["Ga", 0.6624, 0.8291, 0.584], ["Ga", 0.4975, 0.9965, 0.5858], ["Ga", 0.6709, 0.3346, 0.5884], ["Ga", 0.8332, 0.6753, 0.5861], ["Ga", 0.8377, 0.1639, 0.5875], ["N", 0.1711, 0.6691, 0.5736], ["N", 0.3287, 0.9982, 0.5728], ["N", 0.1648, 0.1697, 0.5717], ["N", 0.3316, 0.5012, 0.5704], ["N", 0.4972, 0.8325, 0.5713], ["N", 0.5021, 0.3275, 0.5727], ["N", 0.6632, 0.6614, 0.5707], ["N", 0.8391, 0.9977, 0.5742], ["N", 0.6703, 0.1663, 0.5746], ["N", 0.8333, 0.5046, 0.5733], ["N", 0.0025, 0.8337, 0.5717], ["N", 0.9989, 0.3351, 0.5722], ["Ga", 0.1696, 0.6693, 0.5318], ["Ga", 0.3323, 0.9986, 0.5317], ["Ga", 0.1653, 0.1661, 0.5309], ["Ga", 0.3334, 0.5012, 0.5307], ["Ga", 0.4992, 0.8326, 0.5314], ["Ga", 0.501, 0.3327, 0.5315], ["Ga", 0.6667, 0.6663, 0.5309], ["Ga", 0.8351, 0.9994, 0.5327], ["Ga", 0.6672, 0.1664, 0.5328], ["Ga", 0.8318, 0.5013, 0.5316], ["Ga", 0.0006, 0.8339, 0.5319], ["Ga", 0.9994, 0.3324, 0.5309], ["N", 0.0, 0.5, 0.5182], ["N", 0.1667, 0.8333, 0.5182], ["N", 0.0, 0.0, 0.5182], ["N", 0.1667, 0.3333, 0.5182], ["N", 0.3333, 0.6667, 0.5182], ["N", 0.3333, 0.1667, 0.5182], ["N", 0.5, 0.5, 0.5182], ["N", 0.6667, 0.8333, 0.5182], ["N", 0.5, 0.0, 0.5182], ["N", 0.6667, 0.3333, 0.5182], ["N", 0.8333, 0.6667, 0.5182], ["N", 0.8333, 0.1667, 0.5182], ["Ga", 0.0, 0.5, 0.4773], ["Ga", 0.1667, 0.8333, 0.4773], ["Ga", 0.0, 0.0, 0.4773], ["Ga", 0.1667, 0.3333, 0.4773], ["Ga", 0.3333, 0.6667, 0.4773], ["Ga", 0.3333, 0.1667, 0.4773], ["Ga", 0.5, 0.5, 0.4773], ["Ga", 0.6667, 0.8333, 0.4773], ["Ga", 0.5, 0.0, 0.4773], ["Ga", 0.6667, 0.3333, 0.4773], ["Ga", 0.8333, 0.6667, 0.4773], ["Ga", 0.8333, 0.1667, 0.4773], ["N", 0.1667, 0.6667, 0.464], ["N", 0.3333, 1.0, 0.464], ["N", 0.1667, 0.1667, 0.464], ["N", 0.3333, 0.5, 0.464], ["N", 0.5, 0.8333, 0.464], ["N", 0.5, 0.3333, 0.464], ["N", 0.6667, 0.6667, 0.464], ["N", 0.8333, 1.0, 0.464], ["N", 0.6667, 0.1667, 0.464], ["N", 0.8333, 0.5, 0.464], ["N", 0.0, 0.8333, 0.464], ["N", 1.0, 0.3333, 0.464], ["Ga", 0.1667, 0.6667, 0.4231], ["Ga", 0.3333, 1.0, 0.4231], ["Ga", 0.1667, 0.1667, 0.4231], ["Ga", 0.3333, 0.5, 0.4231], ["Ga", 0.5, 0.8333, 0.4231], ["Ga", 0.5, 0.3333, 0.4231], ["Ga", 0.6667, 0.6667, 0.4231], ["Ga", 0.8333, 1.0, 0.4231], ["Ga", 0.6667, 0.1667, 0.4231], ["Ga", 0.8333, 0.5, 0.4231], ["Ga", 0.0, 0.8333, 0.4231], ["Ga", 1.0, 0.3333, 0.4231], ["N", 0.0, 0.5, 0.4097], ["N", 0.1667, 0.8333, 0.4097], ["N", 0.0, 0.0, 0.4097], ["N", 0.1667, 0.3333, 0.4097], ["N", 0.3333, 0.6667, 0.4097], ["N", 0.3333, 0.1667, 0.4097], ["N", 0.5, 0.5, 0.4097], ["N", 0.6667, 0.8333, 0.4097], ["N", 0.5, 0.0, 0.4097], ["N", 0.6667, 0.3333, 0.4097], ["N", 0.8333, 0.6667, 0.4097], ["N", 0.8333, 0.1667, 0.4097], ["Ga", 0.0, 0.5, 0.3689], ["Ga", 0.1667, 0.8333, 0.3689], ["Ga", 0.0, 0.0, 0.3689], ["Ga", 0.1667, 0.3333, 0.3689], ["Ga", 0.3333, 0.6667, 0.3689], ["Ga", 0.3333, 0.1667, 0.3689], ["Ga", 0.5, 0.5, 0.3689], ["Ga", 0.6667, 0.8333, 0.3689], ["Ga", 0.5, 0.0, 0.3689], ["Ga", 0.6667, 0.3333, 0.3689], ["Ga", 0.8333, 0.6667, 0.3689], ["Ga", 0.8333, 0.1667, 0.3689], ["N", 0.1667, 0.6667, 0.3555], ["N", 0.3333, 1.0, 0.3555], ["N", 0.1667, 0.1667, 0.3555], ["N", 0.3333, 0.5, 0.3555], ["N", 0.5, 0.8333, 0.3555], ["N", 0.5, 0.3333, 0.3555], ["N", 0.6667, 0.6667, 0.3555], ["N", 0.8333, 1.0, 0.3555], ["N", 0.6667, 0.1667, 0.3555], ["N", 0.8333, 0.5, 0.3555], ["N", 0.0, 0.8333, 0.3555], ["N", 1.0, 0.3333, 0.3555], ["H", 0.3333, 1.0, 0.3342], ["H", 0.1667, 0.1667, 0.3342], ["H", 0.3333, 0.5, 0.3342], ["H", 0.5, 0.8333, 0.3342], ["H", 0.6667, 0.6667, 0.3342], ["H", 0.6667, 0.1667, 0.3342], ["H", 0.8333, 0.5, 0.3342], ["H", 0.0, 0.8333, 0.3342], ["H", 1.0, 0.3333, 0.3342], ["Ga", 0.9981, 0.4949, 0.9995], ["Ga", 0.1636, 0.8338, 0.9979], ["Ga", 0.9974, 0.0006, 0.002], ["Ga", 0.1625, 0.3277, 0.0035], ["Ga", 0.3271, 0.6613, 0.9999], ["Ga", 0.3349, 0.1684, 0.0022], ["Ga", 0.5019, 0.5063, 0.9969], ["Ga", 0.6666, 0.8493, 0.9993], ["Ga", 0.5115, 0.0048, 0.999], ["Ga", 0.6704, 0.3337, 0.9976], ["Ga", 0.8328, 0.6796, 0.0005], ["Ga", 0.8166, 0.1538, 0.9998], ["N", 0.1628, 0.666, 0.0128], ["N", 0.3358, 0.999, 0.012], ["N", 0.1686, 0.1668, 0.0155], ["N", 0.3328, 0.4966, 0.0133], ["N", 0.4922, 0.8289, 0.0126], ["N", 0.5044, 0.3401, 0.0112], ["N", 0.6619, 0.6743, 0.0122], ["N", 0.8323, 0.9986, 0.0152], ["N", 0.6638, 0.1749, 0.016], ["N", 0.8342, 0.5068, 0.0111], ["N", 0.0039, 0.8384, 0.0147], ["N", 0.9912, 0.3231, 0.0135], ["Ga", 0.166, 0.6671, 0.0535], ["Ga", 0.3336, 0.9988, 0.0532], ["Ga", 0.1668, 0.1664, 0.0554], ["Ga", 0.3346, 0.5001, 0.054], ["Ga", 0.4991, 0.833, 0.0538], ["Ga", 0.502, 0.3353, 0.053], ["Ga", 0.6656, 0.668, 0.0534], ["Ga", 0.833, 0.9998, 0.0549], ["Ga", 0.6661, 0.1679, 0.055], ["Ga", 0.833, 0.5004, 0.053], ["Ga", 0.0012, 0.8341, 0.0545], ["Ga", 0.9975, 0.3312, 0.0541], ["N", 0.0, 0.5, 0.0676], ["N", 0.1667, 0.8333, 0.0676], ["N", 0.0, 0.0, 0.0676], ["N", 0.1667, 0.3333, 0.0676], ["N", 0.3333, 0.6667, 0.0676], ["N", 0.3333, 0.1667, 0.0676], ["N", 0.5, 0.5, 0.0676], ["N", 0.6667, 0.8333, 0.0676], ["N", 0.5, 0.0, 0.0676], ["N", 0.6667, 0.3333, 0.0676], ["N", 0.8333, 0.6667, 0.0676], ["N", 0.8333, 0.1667, 0.0676], ["Ga", 0.0, 0.5, 0.1084], ["Ga", 0.1667, 0.8333, 0.1084], ["Ga", 0.0, 0.0, 0.1084], ["Ga", 0.1667, 0.3333, 0.1084], ["Ga", 0.3333, 0.6667, 0.1084], ["Ga", 0.3333, 0.1667, 0.1084], ["Ga", 0.5, 0.5, 0.1084], ["Ga", 0.6667, 0.8333, 0.1084], ["Ga", 0.5, 0.0, 0.1084], ["Ga", 0.6667, 0.3333, 0.1084], ["Ga", 0.8333, 0.6667, 0.1084], ["Ga", 0.8333, 0.1667, 0.1084], ["N", 0.1667, 0.6667, 0.1218], ["N", 0.3333, 1.0, 0.1218], ["N", 0.1667, 0.1667, 0.1218], ["N", 0.3333, 0.5, 0.1218], ["N", 0.5, 0.8333, 0.1218], ["N", 0.5, 0.3333, 0.1218], ["N", 0.6667, 0.6667, 0.1218], ["N", 0.8333, 1.0, 0.1218], ["N", 0.6667, 0.1667, 0.1218], ["N", 0.8333, 0.5, 0.1218], ["N", 0.0, 0.8333, 0.1218], ["N", 1.0, 0.3333, 0.1218], ["Ga", 0.1667, 0.6667, 0.1627], ["Ga", 0.3333, 1.0, 0.1627], ["Ga", 0.1667, 0.1667, 0.1627], ["Ga", 0.3333, 0.5, 0.1627], ["Ga", 0.5, 0.8333, 0.1627], ["Ga", 0.5, 0.3333, 0.1627], ["Ga", 0.6667, 0.6667, 0.1627], ["Ga", 0.8333, 1.0, 0.1627], ["Ga", 0.6667, 0.1667, 0.1627], ["Ga", 0.8333, 0.5, 0.1627], ["Ga", 0.0, 0.8333, 0.1627], ["Ga", 1.0, 0.3333, 0.1627], ["N", 0.0, 0.5, 0.176], ["N", 0.1667, 0.8333, 0.176], ["N", 0.0, 0.0, 0.176], ["N", 0.1667, 0.3333, 0.176], ["N", 0.3333, 0.6667, 0.176], ["N", 0.3333, 0.1667, 0.176], ["N", 0.5, 0.5, 0.176], ["N", 0.6667, 0.8333, 0.176], ["N", 0.5, 0.0, 0.176], ["N", 0.6667, 0.3333, 0.176], ["N", 0.8333, 0.6667, 0.176], ["N", 0.8333, 0.1667, 0.176], ["Ga", 0.0, 0.5, 0.2169], ["Ga", 0.1667, 0.8333, 0.2169], ["Ga", 0.0, 0.0, 0.2169], ["Ga", 0.1667, 0.3333, 0.2169], ["Ga", 0.3333, 0.6667, 0.2169], ["Ga", 0.3333, 0.1667, 0.2169], ["Ga", 0.5, 0.5, 0.2169], ["Ga", 0.6667, 0.8333, 0.2169], ["Ga", 0.5, 0.0, 0.2169], ["Ga", 0.6667, 0.3333, 0.2169], ["Ga", 0.8333, 0.6667, 0.2169], ["Ga", 0.8333, 0.1667, 0.2169], ["N", 0.1667, 0.6667, 0.2303], ["N", 0.3333, 1.0, 0.2303], ["N", 0.1667, 0.1667, 0.2303], ["N", 0.3333, 0.5, 0.2303], ["N", 0.5, 0.8333, 0.2303], ["N", 0.5, 0.3333, 0.2303], ["N", 0.6667, 0.6667, 0.2303], ["N", 0.8333, 1.0, 0.2303], ["N", 0.6667, 0.1667, 0.2303], ["N", 0.8333, 0.5, 0.2303], ["N", 0.0, 0.8333, 0.2303], ["N", 1.0, 0.3333, 0.2303], ["H", 0.3333, 1.0, 0.2516], ["H", 0.1667, 0.1667, 0.2516], ["H", 0.3333, 0.5, 0.2516], ["H", 0.5, 0.8333, 0.2516], ["H", 0.6667, 0.6667, 0.2516], ["H", 0.6667, 0.1667, 0.2516], ["H", 0.8333, 0.5, 0.2516], ["H", 0.0, 0.8333, 0.2516], ["H", 1.0, 0.3333, 0.2516], ["O", 0.671, 0.2391, 0.8677], ["N", 0.679, 0.0344, 0.9721], ["O", 0.536, 0.5097, 0.7065], ["N", 0.3096, 0.3529, 0.7618], ["Sn", 0.8227, 0.6555, 0.8303], ["O", 0.2096, 0.4248, 0.8091], ["Si", 0.1121, 0.6275, 0.7346], ["Si", 0.9423, 0.4026, 0.6875], ["O", 0.445, 0.6881, 0.841], ["O", 0.6455, 0.6792, 0.908], ["O", 0.8658, 0.1885, 0.8806], ["O", 0.1168, 0.7992, 0.6253], ["O", 0.6373, 0.4457, 0.9199], ["O", 0.1928, 0.8677, 0.7878], ["Si", 0.1542, 0.8042, 0.8197], ["O", 0.4472, 0.1063, 0.8067], ["Si", 0.1354, 0.9301, 0.6447], ["Si", 0.1879, 0.184, 0.7514], ["O", 0.5888, 0.1481, 0.6574], ["O", 0.447, 0.9504, 0.6212], ["O", 0.0111, 0.8047, 0.8261], ["O", 0.9349, 0.2715, 0.7054], ["O", 0.7979, 0.5929, 0.7918], ["Si", 0.44, 0.2224, 0.8263], ["Sn", 0.2381, 0.5644, 0.8374], ["O", 0.6652, 0.1056, 0.7866], ["O", 0.5424, 0.3532, 0.6667], ["Si", 0.5531, 0.5292, 0.9257], ["Si", 0.7925, 0.2654, 0.7886], ["Sn", 0.5802, 0.7705, 0.8094], ["O", 0.2423, 0.0712, 0.7469], ["O", 0.9905, 0.5829, 0.7578], ["O", 0.0555, 0.1945, 0.6685], ["Si", 0.0091, 0.1764, 0.7011], ["O", 0.6539, 0.1098, 0.9163], ["O", 0.2927, 0.1666, 0.9639], ["Si", 0.6747, 0.6316, 0.7233], ["O", 0.6784, 0.7026, 0.8397], ["O", 0.8005, 0.7456, 0.7047], ["Si", 0.4503, 0.9937, 0.6533], ["Sn", 0.9106, 0.0761, 0.7963], ["O", 0.8271, 0.5172, 0.8546], ["N", 0.2931, 0.9982, 0.6617], ["O", 0.7417, 0.5526, 0.7399], ["O", 0.3931, 0.6813, 0.8942], ["O", 0.358, 0.2961, 0.8129], ["O", 0.0262, 0.454, 0.9638], ["O", 0.6782, 0.9328, 0.8609], ["Si", 0.2731, 0.9987, 0.8686], ["O", 0.1365, 0.6475, 0.8208], ["O", 0.0075, 0.0699, 0.9667], ["O", 0.4204, 0.9911, 0.7586], ["O", 0.401, 0.4544, 0.9086], ["Sn", 0.291, 0.8786, 0.6956], ["O", 0.9243, 0.2468, 0.7808], ["Si", 0.9634, 0.7507, 0.9453], ["O", 0.2673, 0.8926, 0.8437], ["Sn", 0.5779, 0.7433, 0.8771], ["Sn", 0.2774, 0.0034, 0.9366], ["N", 0.6954, 0.2992, 0.9588], ["O", 0.7116, 0.3709, 0.6252], ["O", 0.8926, 0.5808, 0.9424], ["Si", 0.8255, 0.5267, 0.7646], ["O", 0.438, 0.4462, 0.6185], ["O", 0.0373, 0.5465, 0.7052], ["O", 0.3316, 0.9787, 0.8978], ["Si", 0.715, 0.7567, 0.6389], ["O", 0.1204, 0.0347, 0.6214], ["O", 0.9725, 0.8178, 0.9144], ["O", 0.9145, 0.0106, 0.7063], ["O", 0.0726, 0.1038, 0.7755], ["N", 0.1326, 0.834, 0.9583], ["N", 0.1557, 0.0997, 0.9198], ["O", 0.7593, 0.8835, 0.7904], ["O", 0.8312, 0.3766, 0.9092], ["O", 0.3046, 0.6153, 0.9626], ["O", 0.3708, 0.1546, 0.8556], ["O", 0.1393, 0.2217, 0.7221], ["O", 0.0196, 0.4057, 0.658], ["Si", 0.7648, 0.4288, 0.9339], ["O", 0.6303, 0.619, 0.6579], ["Si", 0.5151, 0.4801, 0.6728], ["O", 0.3198, 0.6133, 0.6243], ["O", 0.7945, 0.8864, 0.6602], ["Si", 0.7297, 0.3576, 0.8441], ["Si", 0.0339, 0.9701, 0.8997], ["O", 0.5959, 0.355, 0.8295], ["Si", 0.3302, 0.481, 0.6342], ["N", 0.4525, 0.8834, 0.6787], ["Si", 0.2526, 0.9347, 0.7572], ["Si", 0.6601, 0.3143, 0.6566], ["Si", 0.888, 0.8835, 0.6855], ["Si", 0.8455, 0.048, 0.866], ["O", 0.7913, 0.3822, 0.6791], ["O", 0.2224, 0.4458, 0.8682], ["O", 0.83, 0.7418, 0.6206], ["O", 0.8131, 0.3234, 0.8203], ["Si", 0.6293, 0.1228, 0.9499], ["O", 0.3588, 0.4594, 0.6667], ["O", 0.2406, 0.5963, 0.7415], ["O", 0.1672, 0.469, 0.9181], ["O", 0.4686, 0.8624, 0.7995], ["O", 0.1828, 0.3313, 0.9606], ["O", 0.024, 0.8869, 0.6714], ["Sn", 0.3899, 0.5491, 0.7459], ["Si", 0.4974, 0.0134, 0.7887], ["Si", 0.1696, 0.4769, 0.9516], ["O", 0.1697, 0.346, 0.6241], ["O", 0.6148, 0.7875, 0.62], ["Si", 0.1518, 0.1686, 0.9512], ["O", 0.5292, 0.535, 0.9585], ["N", 0.1804, 0.807, 0.7313], ["Si", 0.3332, 0.4062, 0.796], ["O", 0.8963, 0.1808, 0.6238], ["O", 0.4563, 0.038, 0.9554], ["O", 0.4592, 0.5763, 0.7892], ["O", 0.8985, 0.975, 0.888], ["O", 0.5881, 0.6919, 0.7411], ["Si", 0.7558, 0.2269, 0.8944], ["O", 0.8525, 0.7608, 0.9658], ["Si", 0.2987, 0.5123, 0.8982], ["O", 0.928, 0.0872, 0.8365], ["O", 0.7597, 0.3591, 0.7676], ["O", 0.1155, 0.9695, 0.8715], ["Si", 0.0245, 0.2743, 0.6437]]}, "definitions": "The barrier for holes is the channel's valence edge less the insulator's, and that for electrons is the insulator's conduction edge less the channel's. By our own rule, the glass's valence edge passes over one filled level for every 20 anions, which in oxides usually puts it 0.2 to 0.7 eV under the highest, and with nitrogen can put it further. Its conduction edge passes over up to as many empty levels that are spread over fewer than ten atoms.", "run_times": ["r²SCAN and HSE06 on the channel's crystal (4 atoms): 11 s on 16 vCPUs (Intel Xeon).", "melt, quench and vibrations of the glass with PET-MAD, 6 runs (116 atoms): 1,977 to 2,697 s each on 4 vCPUs (AMD EPYC).", "r²SCAN relaxation of the glass in the DFT code, 6 runs (116 atoms): 397 to 1,104 s each on 16 vCPUs (Intel Xeon).", "levels of the glass in the DFT code, once with HSE06 and twice with dielectric-dependent PBE0, 6 runs (116 atoms): 349 to 470 s each on 16 vCPUs (Intel Xeon).", "melt and quench of the insulator on the channel with PET-MAD, 10 runs (293 atoms): 1,261 to 1,704 s each on 16 vCPUs (AMD EPYC).", "r²SCAN relaxation of the stack in the DFT code, 10 runs (383 atoms): 493 to 1,482 s each on 16 vCPUs (Intel Xeon)."]}